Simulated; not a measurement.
{"formula": "KTlCu2F6", "space_group": "Fm-3m", "property": "relaxed structure and formation energy", "method": {"name": "r²SCAN", "program": "our DFT code", "known_error": "On oxides and halides in our tests, it missed measured formation enthalpies by 0.07 eV per atom and volumes by 1% on average. Its competing phases and elements may have used any of our builds. Put on one zero, their energies agreed within 0.13 meV per atom in nine of ten, but about one magnetic run in fifty ended in another state."}, "notes": ["A learned potential took the relaxation's first steps, and DFT finished it. No distortion of lower symmetry was looked for, except any that an order of spins or orbitals brings, so the crystal may be unstable against one.", "The values with spin–orbit coupling rest on a further run, with no atom moved and the spins started along c. All the others leave it out. In our tests on six compounds, our DFT code and VASP differed by 0.01 eV per atom on average in the coupling's effect on the formation energy.", "The hull is built from a list of measured and predicted phases of these elements, in the same method. Most of those were relaxed by a learned potential and then loosely by DFT, which in a few left the potential's cell as it was.", "In our tests the cohesive energies of 22 transition metals missed by 0.4 eV per atom on average, and a compound carries its elements' errors in proportion.", "Without spin–orbit coupling, which lowers free atoms of Tl, Pb, Bi and Po, the cohesive energy is too high.", "The formation energy is relative to bcc K, hcp Tl, fcc Cu and F₂ molecules.", "Our list of phases has no other structure of this formula, so none was compared.", "Without a U, r²SCAN can turn an insulating oxide or halide with moments into a metal.", "r²SCAN can give a metal moments that are too large, or that the real one lacks, and can choose the wrong order."], "caution": "Some of these results are doubtful; see the notes after them.", "structure": {"cell": {"a": 8.102}, "sites": [["K", "4a", 0, 0, 0], ["Tl", "4b", 0.5, 0.5, 0.5], ["Cu", "8c", 0.25, 0.25, 0.25], ["F", "24d", 0, 0.25, 0.25]], "relaxed_in": "r²SCAN", "before_relaxation": {"source": "a calculated one, made by putting other elements into a structure from the Materials Project or the Crystallography Open Database and relaxing it with the learned potential PET-OMat", "space_group": "Fm-3m", "cell": {"a": 8.237}, "sites": [["K", "4a", 0, 0, 0], ["Tl", "4b", 0.5, 0.5, 0.5], ["Cu", "8c", 0.25, 0.25, 0.25], ["F", "24d", 0, 0.25, 0.25]]}}, "values": {"formation_energy_eV_per_atom": -2.119, "energy_above_hull_meV_per_atom": 31, "cohesive_energy_eV_per_atom": 3.72, "band_gap_eV": 0.0, "states_at_fermi_level_per_eV_per_atom": 0.2, "unenhanced_sommerfeld_coefficient_mJ_per_K2_per_mol_of_atoms": 0.48, "density_g_per_cm3": 6.05, "volume_Å3_per_atom": 13.3, "magnetic_order": "ferromagnetic", "kind_of_order_is_decided_in_this_method": true, "net_moment_μB_per_formula_unit": 2.0, "formation_energy_with_spin_orbit_eV_per_atom": -2.099, "band_gap_with_spin_orbit_eV": 0.0, "states_at_fermi_level_with_spin_orbit_per_eV_per_atom": 0.2, "dimensions_of_bonding": 3, "is_polar": false, "nearest_neighbours_Å": {"Cu–F": 2.03, "K–F": 2.86, "Tl–F": 2.86}, "neighbours": {"K": "12 F at 2.86 Å [KF₁₂ cuboctahedron]", "Tl": "12 F at 2.86 Å [TlF₁₂ cuboctahedron]", "Cu": "6 F at 2.03 Å [CuF₆ octahedron]", "F": "2 Cu at 2.03 Å (180° apart), 2 K at 2.86 Å and 2 Tl at 2.86 Å"}, "shortest_distances_of_other_pairs_Å": {"K–Cu": 3.51, "Tl–Cu": 3.51}, "lowest_mixture_of_other_formulas": [{"formula": "KCuF3", "space_group": "I4/mcm", "share_of_atoms": 0.5, "formation_energy_eV_per_atom": -2.39, "structure_is_from": "the Materials Project"}, {"formula": "TlCuF3", "space_group": "I4/mcm", "share_of_atoms": 0.5, "formation_energy_eV_per_atom": -1.91, "structure_is_from": "our own calculations"}], "energy_above_that_mixture_meV_per_atom": 31}, "notes_on_the_results": {"notes": ["The states at the Fermi level are averaged over about 0.1 eV. Its bands overlap so little that this average may be what gives it most of them, so they and the Sommerfeld coefficient are only rough.", "Through its 12 F, Tl shares faces with 8 Cu, and corners with 12 Tl. Through its 6 F, Cu shares faces with 4 Tl, and corners with 6 Cu (Cu–F–Cu 180°). That count leaves out K.", "The Cu ions lie on a symmetry axis and, by a rough count from the net moment, may have their d level partly filled, and no run started from a Jahn–Teller distortion that alternates from ion to ion. So r²SCAN could have missed a gap that needs such a distortion, or an order of the orbitals or charges.", "It has no gap, as the valence and conduction bands overlap, by at least 0.19 eV.", "With spin–orbit coupling it has no gap, as the valence and conduction bands, of both spins together, overlap by at least 0.19 eV. Without it there is none, as they overlap by at least 0.19 eV. The two overlaps come from different k-points, so a change in them needn't all be the coupling's."]}, "run_times": {"relaxation_and_ground_state": ["The learned potential PET-MAD, first guess at the structure, which DFT may not use (10 atoms): 9 s on 4 vCPUs (Intel Xeon).", "Our DFT code, r²SCAN single point, 10 runs: from 3 s (10 atoms, 5×5×5 k-mesh, light settings) to 12 s (20 atoms, 36 k-points, spin-polarised) on 4 vCPUs, summing to 73 s.", "Our DFT code, r²SCAN single point (40 atoms, 32 k-points, spin-polarised, light settings): 10 s on 16 vCPUs (Intel Xeon).", "Our DFT code, r²SCAN relaxation, 7 runs (spin-polarised): from 6 s (10 atoms, 7×7×7 k-mesh, 4 steps) to 50 s (40 atoms, 216 k-points, 4 steps) on 16 vCPUs, summing to 2.2 min.", "Our DFT code, r²SCAN single point with band energies, 2 runs (10 atoms, 864 k-points, spin-polarised): 8 s (bands at 72 k-points) and 14 s (bands at 200 k-points) on 16 vCPUs.", "Our DFT code, r²SCAN single point with band energies, 3 runs (10 atoms, 864 k-points, spin-polarised): from 13 s (bands at 5 k-points) to 16 s (bands at 26 k-points) on 4 vCPUs (Intel Xeon), summing to 45 s.", "Our DFT code, r²SCAN single point with density of states (10 atoms, 5×5×5 k-mesh, 10×10×10 k-mesh for the density of states, spin-polarised): 19 s on 4 vCPUs (Intel Xeon).", "Our DFT code, r²SCAN+SOC single point with density of states (10 atoms, 5×5×5 k-mesh, 10×10×10 k-mesh for the density of states): 42 s on 16 vCPUs (AMD EPYC).", "Our DFT code, r²SCAN+SOC single point with band energies (10 atoms, 5×5×5 k-mesh, bands at 13 k-points): 22 s on 4 vCPUs (Intel Xeon).", "Together these used 66 vCPU-minutes."]}}